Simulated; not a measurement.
{"formula": "LaNiIn2", "space_group": "Cmcm", "property": "Bader charges", "method": {"name": "r²SCAN, with Bader's analysis of the density", "program": "our DFT code", "known_error": "In our tests on over 100 crystals, our DFT code's and VASP's mean charges of an element differed by 0.01 e in the median, and by about 0.3 e at most, in perchlorates, where our DFT code's match a calculation with all the electrons."}, "notes": ["A Bader charge is not an oxidation state: in a salt it's usually smaller, and in an alloy it also counts how the atoms share the space.", "Our own script averages the atoms' charges, and gives any maximum of the density on a bond between two like atoms of a non-metal or metalloid to those atoms.", "Electrons between the atoms, as in an electride, count as an atom's unless the density has a maximum there."], "caution": "The crystal's structure or ground state is in some doubt; see the notes after the results.", "values": {"mean_charges_e": {"La": 1.37, "Ni": -0.78, "In": -0.3}, "mean_basin_volumes_Å3": {"La": 23.8, "Ni": 18.0, "In": 24.5}}, "structure": {"cell": {"a": 4.393, "b": 11.062, "c": 7.474}, "sites": [["La", "4c", 0, 0.0605, 0.25], ["Ni", "4c", 0, 0.7834, 0.25], ["In", "8f", 0, 0.3457, 0.0525]], "relaxed_in": "r²SCAN", "starting_structure": "a calculated one from the Open Quantum Materials Database"}, "ground_state": {"method": "r²SCAN", "program": "our DFT code", "energy_above_hull_meV_per_atom": 16, "magnetic_order": "none"}, "notes_on_the_results": {"notes": ["The remaining notes are on the crystal's structure and ground state.", "Another structure of this formula, one built by analogy with a form of CeNiIn₂, in space group Cmcm too but with its atoms arranged differently, lies 7 meV per atom below the crystal."]}, "run_times": {"this_property": ["Our DFT code, r²SCAN single point with Bader charges (8 atoms, 540 k-points): 39 s on 4 vCPUs (AMD EPYC)."]}}